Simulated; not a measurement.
{"formula": "Cu2MgS2", "space_group": "P-3m1", "property": "electric field gradients and quadrupole couplings", "method": {"name": "r²SCAN", "program": "dft", "known_error": "In our tests on 74 crystals, 83 quadrupole couplings of various elements lay typically 10% from the measured ones, and within 25% four times in five, though small ones can be far off."}, "notes": ["The gradients are for atoms at rest. Vzz is the tensor's principal value of largest size. A coupling is the size of eQVzz/h, for the isotope's tabulated quadrupole moment Q (Stone, IAEA, INDC(NDS)-0833, 2021).", "The remaining notes are on the crystal's structure and ground state.", "r²SCAN puts Cu's and Ag's filled d levels too high, so such a compound's gap is typically 0.6 to 1.1 eV too narrow, and can close."], "structure": {"cell": {"a": 3.77, "c": 6.277}, "sites": [["Cu", "2d", "1/3", "2/3", 0.3919], ["Mg", "1a", 0, 0, 0], ["S", "2d", "1/3", "2/3", 0.7669]], "relaxed_in": "r²SCAN", "starting_structure": "a calculated one from the Open Quantum Materials Database"}, "values": {"sites": {"Cu": {"Vzz_1e21_V_per_m2": 0.32, "asymmetry": 0.0, "Vzz_axis": "along c (towards a neighbouring S)", "isotope": "63Cu", "quadrupole_coupling_size_MHz": 1.68, "highest_NQR_line_MHz": 0.841}, "Mg": {"Vzz_1e21_V_per_m2": 0.154, "asymmetry": 0.0, "isotope": "25Mg", "quadrupole_coupling_size_MHz": 0.74, "highest_NQR_line_MHz": 0.222}, "S": {"Vzz_1e21_V_per_m2": 1.77, "asymmetry": 0.0, "isotope": "33S", "quadrupole_coupling_size_MHz": 2.97, "highest_NQR_line_MHz": 1.48}}}, "ground_state": {"method": "r²SCAN", "program": "dft", "energy_above_hull_meV_per_atom": 61, "magnetic_order": "none"}, "notes_on_the_results": {"notes": ["By Löwdin's projections, Cu's d orbitals hold 9.85 electrons, and dxy + dx²−y² − (dxz + dyz)/2 − dz² is +0.03, with z along the axis of Vzz. These counts move charge from anions to cations, so they compare only between sites with like neighbours, and to about 0.03 electron. A positive imbalance makes Vzz more positive, but uneven p orbitals, which aren't counted, often outweigh it."]}, "run_times": {"this_property": ["r²SCAN single point with electric field gradients (5 atoms, 576 k-points): 6 s on 4 vCPUs (AMD EPYC).", "r²SCAN single point (5 atoms, 576 k-points): 7 s on 4 vCPUs (AMD EPYC).", "Together these used 52 vCPU-seconds."]}}